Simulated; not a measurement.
{"formula": "SmHoY2N4", "space_group": "P2/m", "property": "effective masses", "method": {"name": "r²SCAN without spin–orbit coupling or phonons, as the bare bands' conductivity masses, averaged over each edge's carriers at 300 K", "program": "Our DFT code and BoltzTraP2 26.3.1"}, "notes": ["A carrier's mass is the harmonic mean over directions.", "The distance to the next band is the least at one k-point, among the states within 0.1 eV of the edge.", "Real 4f levels, which are left out, can lie within the gap, and then take the place of a band edge.", "Coordinates of k are in the reciprocal axes of the conventional cell.", "The remaining notes are on the crystal's structure and ground state.", "Sm and Ho are calculated as trivalent, with their 4f electrons held in the core, so those moments and levels are left out. Their PAW files are pslibrary's, regenerated with an added f projector that was set by agreement with VASP.", "Sm's empty 4f level may really lie below the conduction band, and narrow the gap."], "caution": "Some of these results are doubtful; see the notes after them.", "structure": {"cell": {"a": 6.034, "b": 3.483, "c": 6.034, "beta": 109.47}, "sites": [["Sm", "1a", 0, 0, 0], ["Ho", "1f", 0, 0.5, 0.5], ["Y", "1e", 0.5, 0.5, 0], ["Y", "1g", 0.5, 0, 0.5], ["N", "2m", 0.2508, 0, 0.7464], ["N", "2n", 0.2538, 0.5, 0.2553]], "relaxed_in": "r²SCAN", "starting_structure": "a calculated one from the Alexandria database"}, "values": {"electron_mass_mₑ": 0.2, "electron_density_of_states_mass_mₑ": 0.53, "effective_density_of_conduction_states_at_300_K_per_cm3": 9.7e+18, "conduction_bottom_at": "zone-boundary point k = (0.5, 0.5, −0.5)", "distance_to_the_next_conduction_band_eV": 0.0, "hole_mass_mₑ": 0.5, "hole_masses_by_direction_mₑ": {"along b": 0.47, "along [101]": 0.5, "along [10−1]": 0.54}, "hole_density_of_states_mass_mₑ": 1.1, "effective_density_of_valence_states_at_300_K_per_cm3": 2.7e+19, "valence_top_at": "Γ", "distance_to_the_next_valence_band_eV": 0.0}, "ground_state": {"method": "r²SCAN", "program": "our DFT code", "energy_above_hull_meV_per_atom": 13, "magnetic_order_without_4f_moments": "none"}, "notes_on_the_results": {"notes": ["The conduction band comes within 0.02 eV of its bottom at Γ too.", "The gap of these bands, 0.41 eV, is well under HSE06's, 0.91, so a light band's mass is probably too light.", "The remaining notes are on the crystal's structure and ground state.", "In r²SCAN, a gap as narrow as this crystal's is often half the real one, or less."], "on_the_method": {"known_error": "These bands' gap is far from HSE06's, which our tests don't cover, and a light band's mass can then be off by a factor of two or more."}}, "run_times": {"this_property": ["Our DFT code, r²SCAN single point with band energies (8 atoms, 225 k-points, bands at 126 k-points): 17 s on 4 vCPUs (Intel Xeon).", "Our DFT code, r²SCAN single point with band energies, 4 runs (8 atoms, 225 k-points): from 8 s (bands at 320 k-points) to 13 s (bands at 279 k-points) on 16 vCPUs (Intel Xeon), summing to 42 s.", "BoltzTraP2, band interpolation and Boltzmann transport (8 atoms, 7 bands, 632 irreducible k-points): 12 s on 4 vCPUs (AMD EPYC).", "Together these used 13 vCPU-minutes."]}}